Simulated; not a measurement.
{"material": "amorphous Hf₀.₆Si₀.₄O₂ on GaP", "family": "amorphous insulators on silicon, germanium and other cubic channels", "design": {"channel": "GaP", "host": "Hf", "guest": "Si", "share": 0.4, "nitrogen": 0}, "what": "one cell of amorphous Hf₀.₆Si₀.₄O₂", "formula": "Hf21O70Si14", "method": "Quenched from the melt with the learned potential PET-MAD, which also gave the vibrations, and relaxed with its cell in r²SCAN (our DFT code). The gap with vibrations is from one snapshot, so its difference from the gap at rest is noisy. A gap is at Γ. It passes over one filled level for every 20 anions, and up to as many empty ones that are spread over fewer than ten atoms. The optical permittivity is from r²SCAN in VASP.", "check_against_measurements": {"summary": "This method failed its check, against internal photoemission from one group on 12 channels and photoemission from seven groups on silicon. Between channels, a change in the insulator's conduction edge over the channel's valence edge was 0.68 eV off (root mean square), where 0.5 was allowed and predicting no change gives 0.70. A change of insulator was 0.69 eV off for electrons, against 0.64, and 0.87 for holes, against 0.92. Without silica, both were about twice as far off as predicting no change. Against internal photoemission, the conduction edges of insulators other than silica lay 0.5 eV too low on silicon, on average, and 0.5 eV too high on germanium. Barriers for holes were 0.7 eV too high on average, and Al₂O₃'s and HfO₂'s on silicon 0.9 to 2.3 eV too high. Nine of the alloy channels weren't compared, SiGe among them. The channel's gap, which the barrier for electrons subtracts, is unchecked, as are the density, the permittivity and the bonds.", "properties": {}}, "caveats": ["By our own rule, a cell is partly crystallised if its cations' strongest Bragg peak is over half a perfect crystal's. Glassy ones have 0.15 to 0.4 of it, and some lie between.", "The hybrid's gaps of these glasses can miss those of real films by about 2 eV either way. Silica's is 9.9 eV against a measured 8.9 (Afanas'ev and Stesmans, 2000)."], "quench_ps": 13.8, "partly_crystallised": false, "density_g_cm3": 5.526, "optical_permittivity_zz": 2.969, "gap_ev": {"r2scan": 4.824, "hse06": 5.925, "dielectric_dependent_pbe0": 7.53, "dielectric_dependent_pbe0_with_vibrations": 7.202}, "cations": {"Hf": {"anions_around": 5.762, "median_bond_angstrom": 2.086}, "Si": {"anions_around": 4.071, "median_bond_angstrom": 1.627}}, "largest_force_left_ev_angstrom": 0.03, "structure_from_learned_potential": {"lattice_angstrom": [[11.737, 0.0, 0.0], [0.0, 11.737, 0.0], [0.0, 0.0, 11.737]], "sites_fractional": [["O", 0.2634, 0.6489, 0.0311], ["O", 0.363, 0.6073, 0.8339], ["O", 0.967, 0.249, 0.6863], ["O", 0.509, 0.1981, 0.2211], ["O", 0.6439, 0.7806, 0.0771], ["O", 0.5043, 0.9974, 0.1265], ["O", 0.4447, 0.0373, 0.6506], ["Si", 0.179, 0.6189, 0.132], ["Si", 0.3082, 0.6899, 0.5824], ["O", 0.3285, 0.2226, 0.6955], ["Hf", 0.5074, 0.5598, 0.7386], ["O", 0.0895, 0.2763, 0.1381], ["O", 0.2626, 0.1671, 0.0523], ["Si", 0.1789, 0.699, 0.3708], ["Si", 0.4742, 0.0646, 0.2412], ["O", 0.4242, 0.3342, 0.0664], ["Hf", 0.1803, 0.0718, 0.925], ["O", 0.9566, 0.8478, 0.0123], ["O", 0.8938, 0.0169, 0.8981], ["O", 0.6229, 0.0175, 0.8619], ["Hf", 0.228, 0.5086, 0.7975], ["Hf", 0.5817, 0.9204, 0.0078], ["Hf", 0.7429, 0.1236, 0.9412], ["O", 0.6919, 0.5837, 0.1578], ["O", 0.5638, 0.6001, 0.3729], ["O", 0.3796, 0.3099, 0.496], ["Hf", 0.9431, 0.6314, 0.7994], ["O", 0.9152, 0.0481, 0.2585], ["O", 0.853, 0.7422, 0.1643], ["O", 0.0976, 0.6021, 0.8411], ["Hf", 0.8134, 0.5182, 0.5769], ["O", 0.2485, 0.2731, 0.2835], ["O", 0.5428, 0.27, 0.6634], ["O", 0.1807, 0.4806, 0.1641], ["Si", 0.0539, 0.3012, 0.7798], ["O", 0.2123, 0.0491, 0.6224], ["Hf", 0.7064, 0.3757, 0.762], ["O", 0.9144, 0.0944, 0.4852], ["O", 0.2345, 0.3978, 0.9225], ["Hf", 0.0659, 0.3797, 0.2721], ["O", 0.3916, 0.4349, 0.3123], ["O", 0.316, 0.0467, 0.8314], ["O", 0.2504, 0.8097, 0.6147], ["Si", 0.6486, 0.7007, 0.4167], ["Hf", 0.1934, 0.1179, 0.2089], ["Hf", 0.4192, 0.681, 0.9746], ["Hf", 0.2138, 0.9305, 0.5009], ["O", 0.9875, 0.2462, 0.36], ["O", 0.9939, 0.3644, 0.8883], ["O", 0.8296, 0.5006, 0.755], ["Si", 0.9812, 0.1025, 0.366], ["O", 0.2947, 0.6714, 0.4449], ["Hf", 0.5948, 0.1082, 0.7115], ["Si", 0.3195, 0.084, 0.6993], ["O", 0.7276, 0.205, 0.7877], ["O", 0.9473, 0.4228, 0.4936], ["O", 0.6128, 0.3856, 0.1488], ["O", 0.8771, 0.6356, 0.9625], ["O", 0.7708, 0.4006, 0.9602], ["O", 0.755, 0.638, 0.4785], ["O", 0.9357, 0.431, 0.1828], ["O", 0.0986, 0.9369, 0.862], ["Si", 0.7172, 0.7194, 0.1754], ["Hf", 0.9149, 0.0144, 0.0959], ["O", 0.445, 0.8407, 0.9524], ["O", 0.0906, 0.0344, 0.0887], ["O", 0.875, 0.1835, 0.0483], ["O", 0.1221, 0.3982, 0.7017], ["O", 0.687, 0.7656, 0.3002], ["O", 0.1144, 0.0603, 0.3608], ["Hf", 0.0912, 0.5121, 0.5424], ["Si", 0.3071, 0.3541, 0.3854], ["O", 0.4355, 0.6665, 0.6266], ["O", 0.4837, 0.5701, 0.0924], ["O", 0.0843, 0.6002, 0.3979], ["O", 0.964, 0.6026, 0.6226], ["O", 0.2208, 0.5884, 0.6317], ["O", 0.3896, 0.4349, 0.6929], ["Si", 0.9354, 0.7141, 0.0588], ["O", 0.0506, 0.6573, 0.103], ["O", 0.5911, 0.7981, 0.4937], ["Hf", 0.9161, 0.3485, 0.0362], ["O", 0.7447, 0.9951, 0.0606], ["Si", 0.5393, 0.2716, 0.1089], ["O", 0.6552, 0.0363, 0.5828], ["O", 0.5755, 0.4237, 0.8564], ["O", 0.9265, 0.801, 0.7936], ["O", 0.5491, 0.0225, 0.3475], ["O", 0.1844, 0.4056, 0.4297], ["Hf", 0.525, 0.5067, 0.2429], ["Hf", 0.9036, 0.2581, 0.5363], ["Si", 0.9685, 0.9014, 0.8761], ["Hf", 0.5285, 0.952, 0.4958], ["O", 0.3367, 0.0518, 0.2538], ["Hf", 0.258, 0.3397, 0.0713], ["O", 0.1282, 0.8215, 0.4006], ["O", 0.222, 0.6894, 0.2411], ["O", 0.1209, 0.1958, 0.8365], ["O", 0.5766, 0.6314, 0.8923], ["O", 0.6144, 0.2043, 0.0164], ["Hf", 0.6406, 0.5095, 0.0011], ["O", 0.3667, 0.9336, 0.4539], ["Si", 0.412, 0.3116, 0.6334], ["O", 0.6442, 0.5084, 0.6524], ["O", 0.7664, 0.3418, 0.5875]]}, "structure_after_r2scan": {"lattice_angstrom": [[12.003, 0.44, -0.043], [0.44, 11.755, 0.016], [-0.043, 0.016, 11.221]], "sites_fractional": [["O", 0.2558, 0.604, 0.9825], ["O", 0.3615, 0.6395, 0.7998], ["O", 0.0416, 0.2529, 0.6946], ["O", 0.463, 0.2058, 0.2386], ["O", 0.6845, 0.7941, 0.0442], ["O", 0.503, 0.995, 0.1595], ["O", 0.4676, 0.0213, 0.6676], ["Si", 0.1838, 0.587, 0.1006], ["Si", 0.3241, 0.6788, 0.5537], ["O", 0.3409, 0.2048, 0.7265], ["Hf", 0.505, 0.5437, 0.7311], ["O", 0.0821, 0.2602, 0.1361], ["O", 0.2657, 0.1322, 0.0615], ["Si", 0.2101, 0.6958, 0.3338], ["Si", 0.4623, 0.07, 0.272], ["O", 0.3804, 0.3305, 0.0567], ["Hf", 0.1705, 0.0533, 0.9275], ["O", 0.95, 0.8547, 0.0189], ["O", 0.869, 0.0308, 0.9138], ["O", 0.6102, 0.0448, 0.891], ["Hf", 0.2259, 0.547, 0.792], ["Hf", 0.584, 0.9315, 0.0249], ["Hf", 0.7204, 0.1525, 0.9752], ["O", 0.7108, 0.5814, 0.112], ["O", 0.5482, 0.6079, 0.367], ["O", 0.3416, 0.2929, 0.5156], ["Hf", 0.9328, 0.6571, 0.7859], ["O", 0.9123, 0.0358, 0.2845], ["O", 0.8651, 0.7249, 0.1734], ["O", 0.0931, 0.6498, 0.8042], ["Hf", 0.8174, 0.5139, 0.5715], ["O", 0.2262, 0.2592, 0.2982], ["O", 0.5322, 0.2575, 0.6441], ["O", 0.1619, 0.455, 0.1306], ["Si", 0.0917, 0.3349, 0.7998], ["O", 0.2588, 0.0473, 0.5841], ["Hf", 0.7285, 0.3879, 0.7826], ["O", 0.9382, 0.0957, 0.5192], ["O", 0.2013, 0.397, 0.8793], ["Hf", 0.0597, 0.3652, 0.2823], ["O", 0.3681, 0.4184, 0.3271], ["O", 0.2943, 0.0126, 0.82], ["O", 0.2527, 0.7991, 0.5649], ["Si", 0.6506, 0.6865, 0.3978], ["Hf", 0.1855, 0.1075, 0.2154], ["Hf", 0.4128, 0.6957, 0.9578], ["Hf", 0.2628, 0.932, 0.4525], ["O", 0.9938, 0.2315, 0.3671], ["O", 0.9889, 0.3752, 0.8923], ["O", 0.8306, 0.5247, 0.759], ["Si", 0.9861, 0.0889, 0.3866], ["O", 0.326, 0.6489, 0.4074], ["Hf", 0.6048, 0.1154, 0.7202], ["Si", 0.3362, 0.0671, 0.6976], ["O", 0.7216, 0.2143, 0.8043], ["O", 0.9598, 0.427, 0.4857], ["O", 0.5398, 0.4149, 0.1744], ["O", 0.9117, 0.6379, 0.9614], ["O", 0.7609, 0.3916, 0.9713], ["O", 0.753, 0.5971, 0.4366], ["O", 0.9324, 0.4317, 0.1922], ["O", 0.0678, 0.9501, 0.8517], ["Si", 0.732, 0.7105, 0.1495], ["Hf", 0.9042, 0.0193, 0.1107], ["O", 0.4517, 0.8502, 0.9692], ["O", 0.0811, 0.0298, 0.0956], ["O", 0.8658, 0.1912, 0.0707], ["O", 0.1116, 0.4419, 0.6964], ["O", 0.6728, 0.7501, 0.2721], ["O", 0.1159, 0.0411, 0.3695], ["Hf", 0.0852, 0.539, 0.5362], ["Si", 0.2851, 0.3423, 0.395], ["O", 0.4494, 0.6478, 0.5967], ["O", 0.4695, 0.6069, 0.101], ["O", 0.1058, 0.638, 0.3907], ["O", 0.9447, 0.6219, 0.6008], ["O", 0.235, 0.5884, 0.6062], ["O", 0.385, 0.4266, 0.7054], ["Si", 0.9511, 0.7186, 0.0645], ["O", 0.0751, 0.6752, 0.1103], ["O", 0.6345, 0.7856, 0.4955], ["Hf", 0.9124, 0.3495, 0.0434], ["O", 0.7341, 0.0179, 0.0918], ["Si", 0.4923, 0.2918, 0.1335], ["O", 0.678, 0.021, 0.6078], ["O", 0.5778, 0.4184, 0.8557], ["O", 0.8942, 0.8241, 0.7908], ["O", 0.546, 0.0488, 0.3831], ["O", 0.1661, 0.4163, 0.423], ["Hf", 0.4357, 0.5525, 0.2679], ["Hf", 0.9463, 0.2614, 0.5579], ["Si", 0.9431, 0.9166, 0.8772], ["Hf", 0.5589, 0.9391, 0.5149], ["O", 0.3299, 0.0428, 0.2979], ["Hf", 0.2227, 0.3062, 0.0312], ["O", 0.2028, 0.8293, 0.3174], ["O", 0.2622, 0.6294, 0.2109], ["O", 0.1391, 0.2143, 0.8871], ["O", 0.5556, 0.6227, 0.8934], ["O", 0.5931, 0.2393, 0.0508], ["Hf", 0.6069, 0.4958, 0.0229], ["O", 0.4183, 0.8858, 0.4561], ["Si", 0.4012, 0.299, 0.6472], ["O", 0.6516, 0.4991, 0.6519], ["O", 0.8077, 0.3381, 0.6181]]}, "run_times": ["r²SCAN and HSE06 on the channel's crystal in our DFT code (8 atoms): 15 s on 16 vCPUs (AMD EPYC).", "melt, quench and vibrations of the glass with PET-MAD, 6 runs (105 atoms): 1,187 to 1,259 s each on 4 vCPUs (Intel Xeon).", "r²SCAN relaxation of the glass in our DFT code, 6 runs (105 atoms): 178 to 429 s each on 16 vCPUs (AMD EPYC, Intel Xeon).", "levels of the glass in our DFT code, once with HSE06 and twice with dielectric-dependent PBE0, 6 runs (105 atoms): 356 to 573 s each on 16 vCPUs (AMD EPYC, Intel Xeon).", "melt and quench of the insulator on the channel with PET-MAD, 10 runs (220 atoms): 977 to 1,707 s each on 16 vCPUs (AMD EPYC).", "r²SCAN relaxation of the stack in our DFT code, 10 runs (220 atoms): 236 to 488 s each on 16 vCPUs (Intel Xeon)."]}